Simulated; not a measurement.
{"formula": "BaSiO3", "space_group": "P2_12_12_1", "property": "Seebeck coefficient against doping and temperature", "of": {"carriers": "holes"}, "method": {"name": "Boltzmann equation at a constant relaxation time, on HSE06's bands with spin–orbit coupling, as our own script fitted them to its levels and r²SCAN's", "program": "The DFT code and BoltzTraP2 26.3.1", "known_error": "In our only tests with gaps over 1 eV in r²SCAN, on three oxides and TiCoSb, whose gaps reach 2.2 eV, it fell short of all 14 measured coefficients, typically by a third. Our checks add no k-points between the lines that a note describes, so a value can occasionally be off by several times what they show, above all where many bands cross near an edge, as in a supercell."}, "notes": ["Each mass is that of one parabolic band with as many holes and the same conductivity or Seebeck coefficient.", "The values without an axis are for grains of all orientations side by side.", "While one sign of carrier conducts, the coefficient depends on how the relaxation time changes with energy, and not on its length. The second set of values has scattering in proportion to the density of states, which in doped crystals missed measurements by more, nearly always falling short, and sometimes had the wrong sign.", "Doping only moves the Fermi level in the static crystal's bands, which is crude at 10²¹ per cm³. Phonon drag and polarons are left out, and whether the crystal can be so doped or so heated isn't calculated.", "The remaining notes are on the crystal's structure and ground state.", "A real form can lie above another if it is made at high pressure or temperature. DFT can also misrank two forms, as r²SCAN puts rutile above anatase, and hcp Co above bcc.", "The gap in r²SCAN is typically 20 to 30% too narrow, by our tests."], "caution": "Some of these results are doubtful; see the notes after them.", "structure": {"cell": {"a": 4.589, "b": 5.617, "c": 12.473}, "sites": [["Ba", "4a", 0.2292, 0.1868, 0.1425], ["Si", "4a", 0.176, 0.8005, 0.9266], ["O", "4a", 0.177, 0.28, 0.5433], ["O", "4a", 0.2413, 0.0762, 0.9041], ["O", "4a", 0.2435, 0.6142, 0.8328]], "relaxed_in": "r²SCAN", "starting_structure": "a calculated one from the Materials Project"}, "values": {"net_doping_per_cm3": [1e+18, 1e+19, 1e+20, 1e+21], "seebeck_coefficient_microvolt_per_K": {"300 K": [753, 554, 358, 172], "600 K": [827, 629, 431, 234], "900 K": [859, 661, 462, 264]}, "seebeck_coefficient_with_scattering_by_density_of_states_microvolt_per_K": {"300 K": [695, 496, 301, 120], "600 K": [784, 586, 388, 196], "900 K": [840, 641, 443, 249]}, "seebeck_coefficient_by_axis_microvolt_per_K": {"a": {"300 K": [755, 557, 361, 182], "600 K": [836, 638, 440, 244], "900 K": [863, 665, 466, 268]}, "b": {"300 K": [745, 547, 349, 157], "600 K": [811, 612, 414, 218], "900 K": [850, 652, 453, 256]}, "c": {"300 K": [null, null, null, null], "600 K": [839, 641, 443, 246], "900 K": [867, 669, 470, 272]}}, "conductivity_over_relaxation_time_1e18_per_ohm_m_s": {"300 K": [0.0044, 0.044, 0.44, 4.1], "600 K": [0.0033, 0.033, 0.33, 3.2], "900 K": [0.0026, 0.026, 0.26, 2.5]}, "conductivity_over_relaxation_time_by_axis_1e18_per_ohm_m_s": {"a": {"300 K": [0.0053, 0.053, 0.53, 5.0], "600 K": [0.0043, 0.043, 0.43, 4.1], "900 K": [0.0034, 0.034, 0.34, 3.3]}, "b": {"300 K": [0.0057, 0.057, 0.57, 5.3], "600 K": [0.0039, 0.039, 0.38, 3.6], "900 K": [0.0028, 0.028, 0.28, 2.7]}, "c": {"300 K": [null, null, null, null], "600 K": [0.0019, 0.019, 0.19, 1.8], "900 K": [0.0015, 0.015, 0.15, 1.5]}}, "fermi_level_below_the_valence_band_top_eV": {"300 K": [-0.16, -0.1, -0.04, 0.03], "600 K": [-0.39, -0.27, -0.15, -0.02], "900 K": [-0.63, -0.45, -0.27, -0.09]}, "conductivity_mass_in_electron_masses": {"300 K": [6.4, 6.4, 6.4, 6.8], "600 K": [8.4, 8.4, 8.5, 8.9], "900 K": [11, 11, 11, 11]}, "seebeck_mass_in_electron_masses": {"300 K": [7.5, 7.5, 7.5, 7.5], "600 K": [6.6, 6.6, 6.6, 6.4], "900 K": [5.7, 5.7, 5.6, 5.5]}, "highest_power_factor_over_relaxation_time_1e10_W_per_m_K2_s": {"300 K": 12, "600 K": 17, "900 K": 17}, "doping_at_that_power_factor_per_cm3": {"300 K": 1e+21, "600 K": 1e+21, "900 K": 1e+21}, "seebeck_coefficient_at_that_power_factor_microvolt_per_K": {"300 K": 172, "600 K": 234, "900 K": 264}, "gap_of_these_bands_eV": 6.37}, "ground_state": {"method": "r²SCAN", "program": "dft", "energy_above_hull_meV_per_atom": 15, "magnetic_order": "none"}, "notes_on_the_results": {"notes": ["The holes are so heavy that they may hop rather than move in bands, which the calculation assumes.", "The bands are r²SCAN's, corrected by a fit to HSE06's own levels at 38 k-points. Near the edges the fit misses a point that is left out of it by about 1 meV, on average.", "The bands have a gap of 6.37 eV, against a gap of 5.35 eV in r²SCAN with spin–orbit coupling.", "The sums count the calculated bands' states within 1.2 eV of the band edges, with BoltzTraP2's limit on the Fermi function's argument (fd._FD_XMAX) set to 60. For the second set, our script finds the mean squared velocity at each energy in bins of 0.005 meV, on up to eight randomly shifted k-meshes.", "BoltzTraP2 interpolated the bands from 549 k-points that symmetry leaves distinct, and misses further points near the edges by about 2 meV. The crystal's lattice planes lie up to 12.5 Å apart, so each k-point near a band edge was put on a line of 16 across the zone, at right angles to those planes. As a check, the sums were repeated with lines of half as many, and with a Fourier series that is smoother from one line to the next, each time with other random shifts. That changes the given tables of Seebeck coefficients and conductivities by 5% or less, with a coefficient's size taken as at least 86 μV/K and at most 500. Any that it changes by over 5%, or doesn't give, is null, as is an axis's coefficient wherever its conductivity is. So is any mass or power factor that rests on one, or itself changes by over 10%, or whose best doping isn't settled.", "The highest power factor is sought among the dopings of 10¹⁷ to 10²¹ per cm³ that give the coefficient the carriers' own sign, and leave the Fermi level within 0.5 eV of the gap. At 300, 600 and 900 K it is still rising at one of those limits.", "The remaining notes are on the crystal's structure and ground state.", "The crystal lies 15 meV per atom above another structure of this formula, one from the Materials Project in space group C2/c."]}, "run_times": {"this_property": ["r²SCAN+SOC single point with band energies, 8 runs (20 atoms, 32 k-points): from 61 s (bands at 8 k-points) to 9.6 min (bands at 108 k-points) on 16 vCPUs, summing to 35 min.", "Gaussian-process model of a hybrid's correction to the bands, 3 runs: 1 to 2 s each on 4 vCPUs (AMD EPYC), summing to 5 s.", "HSE06+SOC single point with band energies, 2 runs (20 atoms, 18 k-points, light settings): 11 min (bands at 12 k-points) and 16 min (bands at 18 k-points) on 16 vCPUs (AMD EPYC).", "BoltzTraP2, band interpolation and Boltzmann transport, 3 runs (20 atoms, 36 bands): from 71 s (299 irreducible k-points) to 1.7 min (549 irreducible k-points) on 4 vCPUs (Intel Xeon), summing to 4.3 min.", "Together these used 17 vCPU-hours."]}}